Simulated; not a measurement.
{"formula": "K2SnS3", "space_group": "P-1", "property": "refractive index and optical absorption", "method": {"name": "r²SCAN+rVV10 by independent particles, moved to HSE06's gap, without excitons, local fields, phonons or spin–orbit coupling", "program": "dft", "known_error": "In our tests on 54 crystals with direct gaps over 1.2 eV, it missed the refractive index measured below the gap by 3% on average, while Abbe numbers were about a quarter too high, and absorption near the edge was often only half the measured."}, "notes": ["The onsets share the error of HSE06's gap. In our tests on 150 semiconductors to which it gave 1 to 4 eV, HSE06 missed the measured gap by 0.3 eV on average, and was up to about 1 eV too narrow in ionic ones.", "The remaining notes are on the crystal's structure and ground state.", "The gap in r²SCAN+rVV10 is typically 20 to 30% too narrow, by our tests."], "structure": {"cell": {"a": 6.647, "b": 7.378, "c": 8.154, "alpha": 75.6, "beta": 73.99, "gamma": 67.44}, "sites": [["K", "2i", 0.0909, 0.2087, 0.1239], ["K", "2i", 0.3611, 0.5329, 0.3073], ["Sn", "2i", 0.3501, 0.0658, 0.6941], ["S", "2i", 0.1471, 0.3993, 0.7179], ["S", "2i", 0.2751, 0.9433, 0.4671], ["S", "2i", 0.3667, 0.8156, 0.9368]], "relaxed_in": "r²SCAN+rVV10", "starting_structure": "a calculated one from the Materials Project"}, "values": {"refractive_index_at_long_wavelengths": 2.01, "electronic_permittivity": 4.05, "refractive_index_at_589_nm": 2.1, "refractive_index_at_589_nm_by_polarisation": {"at 15° from a": 2.01, "at 31° from c": 2.12, "nearly perpendicular to the ac plane": 2.15}, "birefringence_at_long_wavelengths": 0.125, "birefringence_at_589_nm": 0.141, "abbe_number": 16, "onset_of_direct_absorption_at_1_per_μm_eV": 3.44, "onset_above_band_gap_eV": 0.06, "onset_of_direct_absorption_at_10_per_μm_eV": 3.89, "direct_absorption_at_589_nm_per_μm": 0, "efficiency_of_an_ideal_solar_cell_0.5_μm_thick_by_direct_absorption_percent": 1.5}, "ground_state": {"method": "r²SCAN+rVV10", "program": "dft", "energy_above_hull_meV_per_atom": 0, "magnetic_order": "none"}, "notes_on_the_results": {"notes": ["Every transition is moved up by 0.64 eV, which makes the least direct gap 3.38 eV, as in HSE06. That is also its band gap.", "The transition across r²SCAN+rVV10's least direct gap, at Γ, is allowed: its Kane energy 2|p|²/m is 1.36 eV, as a mean over polarisations.", "Some polarisation reaches 1 per μm at 3.39 eV, and at 3.61 eV all of them do, a spread of 0.22 eV. The first polarisation lies at 10° from a and the last at 32° from b, 85° apart.", "Up to 10 eV, the mean ε₂, smoothed by 0.1 eV, has 5 peaks, of which the lowest in energy and the most prominent are 2.5 at 4.3 eV, 3.6 at 5.0 eV, 6.4 at 6.1 eV and 6.5 at 7.1 eV."]}, "run_times": {"this_property": ["HSE06 single point with band energies (12 atoms, 36 k-points, bands at 8 k-points): 21 s on 16 vCPUs (Intel Xeon).", "r²SCAN+rVV10 single point with independent-particle optics (12 atoms, 60 k-points, 112 bands, k·p interpolation between the k-points): 17 s on 16 vCPUs (AMD EPYC).", "r²SCAN+rVV10 single point with independent-particle optics (12 atoms, 60 k-points, 1 k-point for the optics, 27 empty bands): 10 s on 16 vCPUs (AMD EPYC).", "Together these used 13 vCPU-minutes."]}}